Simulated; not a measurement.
{"material": "amorphous SiO₂/largely crystalline HfO₂ with an oxide layer of Y", "family": "dipole layers between amorphous silica and largely crystalline hafnia", "design": {"dopant": "Y", "codopant": null, "share": 50}, "added_cations_1e14_per_cm2": {"Y": 7.26}, "method": "Learned potentials made this structure. NEP89 quenched the two films, and PET-MAD relaxed them, and then, with every mass set to 25 u, melted the middle of the stack at 5000 K, held it at 3200 K for 4.5 ps, cooled it to 1400 K in 9 ps and then to 100 K, and relaxed it. r²SCAN at 500 eV (PAW, Γ point, dipole correction) then relaxed it for up to 12 steps, towards 0.12 eV/Å. Atoms tagged 0 stayed where the potentials put them, and those tagged 2 moved as one body. The undoped stacks' and crystalline oxides' values were calculated beforehand in the DFT code, with the same PAW files. A threshold shift is the vacuum step of a blank, which is the same stack with a layer of HfO₂, less this stack's.", "check_against_measurements": "This method missed its check: for six elements, differences between mean shifts were 0.32 V off, where 0.25 was allowed and predicting no change gives 0.44. That supports a large change's direction, and not its size. The other quantities are unchecked. Measured with Y alone, in other stacks: −0.14 V for 0.1 nm of its oxide, and −0.22 V for 0.7 nm (Zheng et al., IEEE Transactions on Electron Devices, 2022).", "limits": "There is no silicon channel, gate metal or fixed charge, and the layer was put at the interface by hand. The potentials have no explicit long-range electrostatics. PET-MAD's energies favour large dipoles more than r²SCAN's do, so it probably exaggerates differences between layers. The slab's free faces can set its gap. The melt's height is fixed by an assumed volume for each oxide, which the added thickness mostly repeats.", "note": "This is one small glass. Its step scatters from glass to glass by 0.6 to 1.2 V, depending on the layer, so only the mean of many is a prediction. A state's shares are as the DFT code divides it among the atoms, and another division would give other shares.", "zero_of_the_shifts": "The blank only adds HfO₂ to HfO₂, which should shift nothing, yet its vacuum step lies 0.26 ± 0.05 V from that of the stack with no layer, for an unknown cause. So the zero of these shifts is unsure by about that much, and those from the blank were mostly more negative than the measured ones.", "threshold_shift_of_all_cells_V": {"mean": -0.468, "standard_error": 0.07, "cells": 128, "mean_from_the_stack_with_no_layer": -0.203}, "r2SCAN": {"vacuum_step_hafnia_less_silica_eV": -1.163, "slab_gap_eV": 4.388, "highest_filled_state_shares": {"O": 0.94, "Si": 0.0, "Hf": 0.03, "Y": 0.02}, "lowest_empty_state_shares": {"O": 0.4, "Si": 0.0, "Hf": 0.6, "Y": 0.0}, "threshold_shift_V": 0.197, "largest_force_left_eV_per_angstrom": 0.119, "dopants": {"Y": {"effective_coordination_number": 5.29, "oxygen_bond_angstrom": 2.257, "share_of_its_oxygens_on_Si": 0.39, "share_of_its_oxygens_on_Hf": 0.61}}, "Si_O_Si_bridges": 43, "oxygens_on_one_Si": 10, "O_O_bonds": 0}, "HSE06_on_that_structure": {"vacuum_step_hafnia_less_silica_eV": -1.262, "slab_gap_eV": 5.426}, "structure_from_the_learned_potentials": {"cell_angstrom": [10.5, 10.5, 29.0], "elements": "O Si Si Si O O O Si O O O O O O O Si O O Si Si O O Si O O Si O O Si O Si O Si O Si O O O Si O O O O O Si Si O O O Si O O O O Si O O Si O O O O O Si O Si O Si Si Si O O O O Hf O O O Hf Hf O Hf O Hf Hf O O Hf O O O O Hf O O O O Hf Hf O O O Hf O O Hf O O O O Hf O Hf Hf O O Hf Hf Hf O O O O O O O O O Hf O O Hf Hf Hf Hf O O O O Hf O O O O O Y O O Y O O Y O O O Y Y Y O Y O Y O O", "tags": "00010101100101010011101101110001011110000001000010010101011110101100010112121211111222221212111212222222112122211212121121221211112122121122211111111111111111111111", "positions_angstrom": [[7.743, 0.365, 5.529], [9.655, 6.299, 8.148], [7.18, 1.645, 6.404], [9.229, 6.93, 11.238], [1.966, 5.513, 5.731], [2.846, 3.867, 9.738], [10.245, 7.582, 7.363], [2.872, 9.447, 10.206], [0.97, 2.539, 10.864], [6.762, 8.245, 5.335], [7.498, 1.3, 7.982], [4.66, 1.26, 14.318], [8.402, 5.485, 7.498], [8.93, 10.478, 13.251], [0.429, 5.288, 8.07], [1.545, 9.722, 14.144], [3.124, 0.401, 6.756], [3.268, 7.054, 7.494], [2.906, 7.822, 12.61], [2.356, 3.326, 11.181], [8.186, 6.364, 12.337], [9.973, 4.476, 5.778], [5.25, 6.528, 11.079], [6.336, 7.756, 10.966], [5.882, 6.712, 7.322], [0.955, 5.578, 12.815], [9.207, 8.534, 11.443], [7.043, 10.132, 10.118], [1.796, 0.036, 7.626], [5.55, 1.588, 6.205], [4.544, 6.226, 8.08], [2.376, 8.189, 11.11], [3.195, 3.532, 8.172], [9.118, 6.656, 9.634], [4.504, 2.578, 13.23], [2.188, 0.308, 10.736], [1.955, 4.48, 12.221], [1.057, 1.199, 8.52], [6.973, 10.341, 8.531], [4.412, 6.795, 5.196], [4.245, 4.676, 7.698], [9.366, 8.758, 5.344], [4.045, 2.17, 8.281], [5.832, 5.122, 11.428], [7.913, 9.271, 5.924], [8.308, 4.665, 6.1], [7.144, 5.593, 5.297], [2.264, 9.379, 8.671], [3.438, 2.415, 12.005], [2.872, 6.86, 5.916], [5.365, 10.351, 8.173], [4.489, 6.529, 9.654], [7.734, 9.245, 7.573], [4.461, 9.582, 10.543], [6.051, 6.814, 5.71], [1.399, 0.729, 14.692], [7.751, 3.126, 6.074], [9.831, 9.89, 12.029], [2.994, 9.099, 13.648], [6.26, 9.738, 12.625], [1.93, 6.77, 13.4], [1.903, 3.441, 7.16], [0.142, 6.222, 11.596], [0.908, 4.65, 6.637], [4.344, 7.103, 12.373], [5.979, 9.34, 11.091], [0.64, 10.018, 6.655], [0.274, 8.526, 6.163], [4.538, 0.976, 7.323], [0.892, 1.094, 10.165], [1.712, 7.989, 5.526], [10.048, 0.381, 10.742], [7.129, 0.316, 15.685], [2.27, 5.823, 21.983], [10.093, 2.428, 19.69], [10.243, 2.328, 21.777], [1.285, 9.312, 18.277], [2.271, 9.324, 21.986], [5.002, 2.205, 19.682], [4.968, 5.991, 19.54], [0.994, 7.489, 20.128], [9.999, 5.936, 19.716], [0.58, 5.882, 17.997], [3.736, 9.322, 23.383], [6.401, 0.579, 22.282], [7.516, 2.331, 21.984], [4.988, 5.829, 21.799], [6.401, 7.577, 22.282], [0.896, 4.086, 20.099], [5.031, 0.576, 23.756], [3.415, 0.555, 16.833], [7.846, 4.079, 23.8], [10.057, 9.365, 19.467], [5.867, 4.12, 20.024], [0.883, 2.18, 18.169], [7.513, 9.329, 21.987], [3.986, 7.956, 18.91], [3.736, 2.322, 23.384], [8.993, 2.328, 23.364], [10.285, 7.578, 23.731], [7.845, 0.58, 23.799], [10.242, 5.827, 21.776], [3.735, 5.823, 23.381], [4.988, 9.328, 21.8], [3.056, 5.582, 19.09], [2.272, 0.677, 18.581], [2.588, 7.572, 23.8], [6.193, 2.268, 18.046], [2.588, 4.073, 23.799], [5.032, 7.574, 23.757], [1.156, 0.573, 22.264], [6.164, 7.556, 20.183], [2.175, 7.373, 18.346], [1.156, 4.072, 22.262], [3.826, 0.283, 19.734], [2.588, 0.572, 23.804], [9.592, 3.459, 15.602], [8.993, 5.826, 23.364], [1.967, 4.076, 18.094], [2.462, 6.777, 16.467], [10.286, 4.074, 23.732], [5.963, 9.911, 17.821], [10.284, 0.577, 23.732], [5.032, 4.076, 23.758], [8.688, 2.308, 17.059], [4.989, 2.329, 21.801], [6.328, 0.594, 20.134], [0.795, 8.77, 15.243], [5.263, 9.33, 19.656], [5.698, 5.68, 17.712], [2.271, 2.321, 21.986], [5.135, 10.232, 15.951], [1.156, 7.574, 22.262], [8.992, 9.327, 23.364], [7.611, 0.726, 17.971], [7.515, 5.828, 21.985], [0.894, 0.586, 20.171], [8.731, 7.87, 15.117], [7.846, 7.577, 23.798], [6.401, 4.078, 22.282], [10.241, 9.327, 21.777], [3.18, 2.617, 19.05], [9.073, 9.78, 17.641], [8.89, 4.157, 19.41], [6.191, 5.782, 14.495], [7.151, 4.571, 13.025], [3.5, 3.962, 16.838], [0.044, 5.126, 14.079], [9.373, 9.819, 15.491], [5.273, 8.44, 15.336], [1.019, 3.641, 16.144], [7.119, 1.119, 13.597], [8.404, 2.926, 14.07], [5.992, 2.688, 12.631], [8.889, 0.788, 19.582], [4.365, 5.682, 15.782], [7.318, 4.178, 17.879], [6.886, 7.747, 13.939], [3.987, 3.739, 14.232], [2.758, 2.327, 15.5], [8.83, 5.028, 16.379], [0.112, 6.634, 15.703], [9.031, 7.621, 19.454], [0.72, 9.55, 12.749]]}, "structure_after_r2SCAN": {"cell_angstrom": [10.5, 10.5, 29.0], "elements": "O Si Si Si O O O Si O O O O O O O Si O O Si Si O O Si O O Si O O Si O Si O Si O Si O O O Si O O O O O Si Si O O O Si O O O O Si O O Si O O O O O Si O Si O Si Si Si O O O O Hf O O O Hf Hf O Hf O Hf Hf O O Hf O O O O Hf O O O O Hf Hf O O O Hf O O Hf O O O O Hf O Hf Hf O O Hf Hf Hf O O O O O O O O O Hf O O Hf Hf Hf Hf O O O O Hf O O O O O Y O O Y O O Y O O O Y Y Y O Y O Y O O", "tags": "00010101100101010011101101110001011110000001000010010101011110101100010112121211111222221212111212222222112122211212121121221211112122121122211111111111111111111111", "positions_angstrom": [[7.743, 0.365, 5.529], [9.655, 6.299, 8.148], [7.18, 1.645, 6.404], [9.328, 6.916, 11.136], [1.966, 5.513, 5.731], [2.833, 3.921, 9.705], [10.245, 7.582, 7.363], [2.896, 9.458, 10.186], [1.027, 2.551, 10.882], [6.762, 8.245, 5.335], [7.498, 1.3, 7.982], [4.89, 1.351, 14.076], [8.402, 5.485, 7.498], [9.021, 10.461, 13.145], [0.429, 5.288, 8.07], [1.708, 9.846, 14.055], [3.124, 0.401, 6.756], [3.268, 7.054, 7.494], [2.864, 7.817, 12.553], [2.424, 3.343, 11.146], [8.306, 6.36, 12.226], [9.973, 4.476, 5.778], [5.216, 6.498, 11.103], [6.297, 7.745, 11.132], [5.882, 6.712, 7.322], [0.958, 5.55, 12.638], [9.375, 8.507, 11.394], [7.064, 10.07, 10.104], [1.796, 0.036, 7.626], [5.55, 1.588, 6.205], [4.544, 6.226, 8.08], [2.367, 8.192, 11.049], [3.195, 3.532, 8.172], [9.048, 6.71, 9.567], [4.756, 2.627, 12.956], [2.256, 0.342, 10.706], [2.078, 4.496, 12.208], [1.057, 1.199, 8.52], [6.973, 10.341, 8.531], [4.412, 6.795, 5.196], [4.245, 4.676, 7.698], [9.366, 8.758, 5.344], [4.045, 2.17, 8.281], [5.849, 5.108, 11.392], [7.913, 9.271, 5.924], [8.308, 4.665, 6.1], [7.144, 5.593, 5.297], [2.264, 9.379, 8.671], [3.563, 2.433, 11.862], [2.872, 6.86, 5.916], [5.365, 10.351, 8.173], [4.519, 6.569, 9.645], [7.734, 9.245, 7.573], [4.48, 9.568, 10.54], [6.051, 6.814, 5.71], [1.653, 0.887, 14.48], [7.751, 3.126, 6.074], [9.947, 9.888, 11.962], [3.095, 9.097, 13.548], [6.322, 9.807, 12.606], [1.767, 6.836, 13.306], [1.903, 3.441, 7.16], [0.231, 6.121, 11.33], [0.908, 4.65, 6.637], [4.214, 6.95, 12.363], [5.984, 9.348, 11.111], [0.64, 10.018, 6.655], [0.274, 8.526, 6.163], [4.538, 0.976, 7.323], [0.946, 1.118, 10.156], [1.712, 7.989, 5.526], [10.102, 0.392, 10.689], [7.32, 0.411, 15.476], [2.517, 6.04, 21.633], [10.307, 2.627, 19.306], [10.49, 2.545, 21.426], [1.495, 9.535, 17.973], [2.518, 9.541, 21.636], [5.196, 2.418, 19.342], [5.175, 6.216, 19.217], [1.228, 7.704, 19.791], [10.219, 6.126, 19.388], [0.798, 6.111, 17.663], [3.984, 9.539, 23.033], [6.648, 0.796, 21.932], [7.763, 2.548, 21.634], [5.235, 6.046, 21.449], [6.648, 7.794, 21.932], [1.125, 4.281, 19.735], [5.278, 0.793, 23.406], [3.654, 0.713, 16.534], [8.094, 4.296, 23.45], [10.291, 9.552, 19.199], [6.09, 4.331, 19.679], [1.124, 2.381, 17.777], [7.76, 9.546, 21.637], [4.18, 8.168, 18.587], [3.983, 2.539, 23.034], [9.24, 2.545, 23.014], [10.533, 7.795, 23.381], [8.092, 0.797, 23.449], [10.489, 6.044, 21.426], [3.982, 6.04, 23.031], [5.235, 9.545, 21.45], [3.266, 5.811, 18.761], [2.49, 0.888, 18.258], [2.835, 7.789, 23.45], [6.372, 2.454, 17.708], [2.836, 4.29, 23.449], [5.279, 7.791, 23.407], [1.404, 0.79, 21.914], [6.38, 7.77, 19.844], [2.377, 7.6, 17.997], [1.404, 4.29, 21.912], [4.05, 0.519, 19.418], [2.835, 0.789, 23.454], [9.812, 3.552, 15.42], [9.24, 6.044, 23.014], [2.209, 4.309, 17.757], [2.698, 6.94, 16.152], [10.534, 4.291, 23.382], [6.158, 10.05, 17.541], [10.531, 0.794, 23.382], [5.279, 4.293, 23.408], [8.956, 2.453, 16.977], [5.236, 2.546, 21.451], [6.572, 0.801, 19.766], [0.982, 8.935, 15.192], [5.44, 9.521, 19.338], [5.919, 5.889, 17.418], [2.518, 2.538, 21.636], [5.34, 10.3, 15.689], [1.403, 7.791, 21.912], [9.239, 9.544, 23.014], [7.782, 0.893, 17.808], [7.762, 6.045, 21.635], [1.138, 0.826, 19.834], [8.986, 7.916, 14.902], [8.094, 7.794, 23.448], [6.648, 4.295, 21.932], [10.489, 9.544, 21.426], [3.388, 2.836, 18.724], [9.199, 9.919, 17.456], [9.1, 4.373, 19.137], [6.467, 5.874, 14.338], [7.293, 4.573, 12.891], [3.753, 4.146, 16.525], [-0.025, 5.095, 13.817], [9.508, 9.881, 15.346], [5.475, 8.47, 15.15], [1.267, 3.931, 15.807], [7.295, 1.194, 13.421], [8.514, 2.968, 13.994], [6.21, 2.656, 12.275], [9.135, 0.968, 19.364], [4.628, 5.912, 15.518], [7.504, 4.362, 17.613], [7.144, 7.811, 13.754], [4.361, 3.845, 13.936], [3.03, 2.525, 15.217], [9.065, 5.125, 16.18], [0.357, 6.693, 15.417], [9.253, 7.809, 19.205], [0.839, 9.615, 12.692]]}, "run_times": ["melt and quench of 2 cells with the learned potential PET-MAD, 64 runs (164 atoms): 2,638 to 8,267 s each on 4 vCPUs (AMD EPYC, Intel Xeon).", "r²SCAN relaxation, 128 runs (164 atoms): 107 to 719 s each on 16 vCPUs (AMD EPYC, Intel Xeon).", "HSE06 single point, 4 runs (164 atoms): 399 to 619 s each on 16 vCPUs (AMD EPYC, Intel Xeon)."]}